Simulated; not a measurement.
{"formula": "DyNiSn", "space_group": "P-62m", "property": "optical response and colour of a metal", "method": {"name": "r²SCAN", "program": "our DFT code", "known_error": "In our tests on 21 metals, its reflectance near 633 nm missed the measured one by 4 percentage points in the median, but by 19 to 28 in copper, TiN and AuAl₂, and in an earlier test by 38 in VN."}, "notes": ["The spectrum is that of independent particles, without local fields or spin–orbit coupling. The free electrons' damping isn't calculated, but taken as 0.1 eV. The transitions between bands are smeared by 0.1 eV, and their lifetimes, which would smooth peaks and dips, are left out.", "A reflectance is a flat surface's at normal incidence, and the colour is that of its mirror reflection in daylight. They and ε are means over polarisations. The film is free-standing and has that mean ε, and the sunlight is AM1.5G. The sphere is far smaller than the wavelength, and a value for a range is a mean over photon energy. The dip is the lowest clear local minimum from 390 to 750 nm, and its place is only rough.", "The 4f electrons of Dy are held in the core, so every transition from or to them is missing.", "The lowest plasmon is taken as the first energy at which ε₁ rises through zero with an ε₂ under 2, or under 5 if that zero is sharp. The strongest peak of energy loss can lie far higher. Over 8 eV ε₁ often grazes zero, so the plasmon can be many eV wide, and another zero could have counted. Its energy hasn't been tested against measurement.", "The remaining notes are on the crystal's structure and ground state.", "Dy is calculated as trivalent, with its 4f electrons held in the core, so their moment and levels are left out. Its PAW file is pslibrary's, regenerated with an added f projector that was set by agreement with VASP.", "The ground state's values with spin–orbit coupling are our DFT code's without it, plus the changes that VASP finds in r²SCAN, since our DFT code can't add it with our PAW files that hold 4f electrons in the core."], "values": {"unscreened_plasma_energy_of_free_electrons_eV": 2.89, "least_unscreened_plasma_energy_over_polarisations_eV": 2.42, "polarisation_of_plasmon_and_onset": "along c", "lowest_plasmon_eV": 14.69, "interband_onset_eV": null, "reflectance_percent": {"450 nm": 45, "550 nm": 47, "633 nm": 57, "650 nm": 57}, "permittivity_at_633_nm": {"ε1": -0.3, "ε2": 24}, "dip_in_reflectance": {"wavelength_nm": 480, "reflectance_percent": 43}, "interband_ε2": {"0.5 eV": 13, "0.75 eV": 9.2, "1 eV": 23, "1.25 eV": 41, "1.5 eV": 34, "2 eV": 22, "3 eV": 19, "5 eV": 8.9}, "plasmonic_quality_−ε1/ε2_at_633_nm": 0.01, "colour_CIELAB": {"L*": 75, "a*": 7, "b*": 4, "C*": 8}, "sunlight_absorbed_by_an_opaque_piece_percent": 46, "daylight_through_a_10_nm_film_percent": 27, "width_of_hyperbolic_range_eV": 0.0, "absorption_of_a_small_sphere_in_water_um2_per_um3": {"400 to 700 nm": 13, "700 to 1350 nm": 3.5}, "mean_interband_ε2_from_800_to_2500_nm": 25}, "structure": {"cell": {"a": 7.222, "c": 3.913}, "sites": [["Dy", "3f", 0.4088, 0, 0], ["Ni", "1a", 0, 0, 0], ["Ni", "2d", "1/3", "2/3", 0.5], ["Sn", "3g", 0.7443, 0, 0.5]], "relaxed_in": "r²SCAN", "starting_structure": "a calculated one from the Open Quantum Materials Database"}, "ground_state": {"method": "r²SCAN", "program": "our DFT code", "energy_above_hull_meV_per_atom": 11, "magnetic_order_without_4f_moments": "none"}, "notes_on_the_results": {"notes": ["The free electrons' plasma energy is 2.89 eV (2.4 across c and 3.7 along c). The plasmon is given for light polarised along c, where the crystal conducts best. That polarisation's ε₁ first rises through zero at 0.58 eV, but with an ε₂ of 10 that is too damped to count as a plasmon. The lowest zero that is sharp, or has little loss, is the plasmon at 14.69 eV.", "Up to 8 eV, the mean ε₂ of the transitions between bands has local peaks of 44 at 1.3 eV and 19 at 3.0 eV. For light polarised along c, the ε₂ of the transitions between bands is already over 1 at 0.3 eV, the lowest energy that is looked at, so no onset is given. A clear window, in which it stays under 1 just above the plasmon, is looked for only where the plasmon lies under 5 eV.", "At 633 nm, by axis, ε is 1.7 + 27i across c and −4.2 + 17i along c.", "The absorption of a small sphere of it in water has no strong, clear peak between 0.5 and 5 eV, but rises to 61 μm² per μm³ by 5 eV. The sphere's plasmon needs ε₁ near −3.5 and a small ε₂.", "From 1.38 eV to 1.99 eV, ε₁ is negative for one polarisation and positive for another, and that is the widest of several such stretches. But to count as hyperbolic it has to be larger in size than ε₂ in both, and no such range is 0.05 eV wide. Within that stretch it comes nearest at 1.73 eV, where ε is 6.6 + 25i across c and −5.6 + 22i along c.", "The remaining notes are on the crystal's structure and ground state.", "The crystal lies 11 meV per atom above another structure of this formula, a measured one (COD 1525178) in space group Pnma."]}, "run_times": {"this_property": ["Our DFT code, r²SCAN single point with independent-particle optics (9 atoms, 396 k-points, 82 empty bands): 23 min on 4 vCPUs (AMD EPYC)."]}}